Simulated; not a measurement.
{"formula": "LaNiSb", "space_group": "P6_3/mmc", "property": "relaxed structure and formation energy", "method": {"name": "r²SCAN", "program": "dft", "known_error": "On compounds other than oxides and halides in our tests, it missed measured formation enthalpies by 0.06 eV per atom and volumes by 1.6% on average."}, "notes": ["A learned potential took the relaxation's first steps, and DFT finished it. No distortion of lower symmetry was looked for, except any that an order of spins or orbitals brings, so the crystal may be unstable against one.", "The values with spin–orbit coupling rest on a further run, with no atom moved. All the others leave it out.", "The hull is built from a list of measured and predicted phases of these elements, in the same method. Most of those were relaxed by a learned potential and then loosely by DFT, which in a few left the potential's cell as it was.", "In our tests the cohesive energies of 22 transition metals missed by 0.4 eV per atom on average, and a compound carries its elements' errors in proportion.", "The states at the Fermi level are averaged over about 0.1 eV.", "The formation energy is relative to double hcp La, ferromagnetic fcc Ni and rhombohedral Sb.", "The relaxed crystal is itself among the listed phases, one from the Materials Project."], "values": {"formation_energy_eV_per_atom": -0.968, "energy_above_hull_meV_per_atom": 55, "cohesive_energy_eV_per_atom": 4.68, "band_gap_eV": 0.0, "states_at_fermi_level_per_eV_per_atom": 0.34, "unenhanced_sommerfeld_coefficient_mJ_per_K2_per_mol_of_atoms": 0.79, "density_g_per_cm3": 7.42, "volume_Å3_per_atom": 23.83, "magnetic_order": "none", "formation_energy_with_spin_orbit_eV_per_atom": -0.969, "band_gap_with_spin_orbit_eV": 0.0, "states_at_fermi_level_with_spin_orbit_per_eV_per_atom": 0.34, "dimensions_of_bonding": 3, "is_polar": false, "nearest_neighbours_Å": {"Ni–Sb": 2.54, "La–Ni": 3.32}, "neighbours": {"La": "6 Ni at 3.32 Å and 6 Sb at 3.32 Å", "Ni": "3 Sb at 2.54 Å and 6 La at 3.32 Å", "Sb": "3 Ni at 2.54 Å and 6 La at 3.32 Å"}, "lowest_mixture_of_other_formulas": [{"formula": "LaSb", "space_group": "Fm-3m", "share_of_atoms": 0.667, "formation_energy_eV_per_atom": -1.534, "structure_is_from": "the Materials Project"}, {"formula": "Ni", "share_of_atoms": 0.333}], "energy_above_that_mixture_meV_per_atom": 55}, "structure": {"cell": {"a": 4.397, "c": 8.54}, "sites": [["La", "2a", 0, 0, 0], ["Ni", "2c", "1/3", "2/3", 0.25], ["Sb", "2d", "1/3", "2/3", 0.75]], "relaxed_in": "r²SCAN", "before_relaxation": {"source": "a calculated one from the Materials Project", "space_group": "P6_3/mmc", "cell": {"a": 4.4, "c": 8.51}, "sites": [["La", "2a", 0, 0, 0], ["Ni", "2c", "1/3", "2/3", 0.25], ["Sb", "2d", "1/3", "2/3", 0.75]]}}, "notes_on_the_results": {"notes": ["Another structure of this formula, in space group P6_3/mmc too but with its atoms arranged differently, lies 6 meV per atom above the crystal.", "No lower state came from starting with parallel spins."]}, "run_times": {"relaxation_and_ground_state": ["r²SCAN single point, 5 runs (6 atoms): from 7 s (256 k-points, light settings) to 28 s (256 k-points, spin-polarised, light settings) on 4 vCPUs (AMD EPYC), summing to 71 s.", "r²SCAN relaxation (6 atoms, 405 k-points, 5 steps): 41 s on 4 vCPUs (AMD EPYC).", "r²SCAN single point with band energies (6 atoms, 405 k-points, bands at 147 k-points): 17 s on 4 vCPUs (AMD EPYC).", "r²SCAN single point with density of states (6 atoms, 196 k-points, 1,568-point k-mesh for the density of states): 11 s on 4 vCPUs (AMD EPYC).", "r²SCAN+SOC single point with density of states (6 atoms, 196 k-points, 1,568-point k-mesh for the density of states): 56 s on 16 vCPUs (Intel Xeon).", "Together these used 24 vCPU-minutes."]}}